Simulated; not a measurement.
{"formula": "SrCu2GeSe4", "space_group": "Ama2", "property": "Pockels effect", "method": {"name": "r²SCAN perturbation theory for χ⁽²⁾, the Raman tensors, the Born charges and the vibrations at Γ, in a clamped cell at 0 K and at low optical frequency", "program": "The DFT code, with our own scripts for combining those by Veithen, Gonze and Ghosez's formula", "known_error": "In our tests on three crystals whose gaps in r²SCAN are under 1.5 eV, CdSe's r was 0.9 times the measured one, GaAs's 1.4 times, and CuCl's had the wrong sign."}, "notes": ["r is in Voigt's notation, with x, y and z along a, b and c. Symmetry gives the entries that aren't listed, and all change sign in the inverted crystal.", "Each largest value is over all polarisations of the light and directions of the field. The field's sense, which isn't given, is the one that makes r positive, and its parts' signs follow that.", "A field E changes the refractive index n by −n³rE/2.", "Copper's filled 3d levels lie too high in r²SCAN, which often makes the gap far too narrow, so the electrons' response may be several times too large.", "The remaining notes are on the crystal's structure and ground state.", "r²SCAN puts Cu's and Ag's filled d levels too high, so such a compound's gap is typically 0.6 to 1.1 eV too narrow, and can close."], "values": {"largest_r_pm_per_V": 2.88, "largest_n3r_pm_per_V": 76.8, "largest_n3r_over_the_permittivity_along_the_field_pm_per_V": 6.13, "of_the_largest_r": {"light_polarised": "along c", "field": "along c", "electrons_part_pm_per_V": 3.01, "ions_part_pm_per_V": -0.14, "clamped_permittivity_along_the_field": 12.5, "vibrations_that_give_most": [{"frequency_cm-1": 186, "part_pm_per_V": 1.75, "kinetic_energy": "80% on Se and 19% on Cu"}, {"frequency_cm-1": 207, "part_pm_per_V": -1.07, "kinetic_energy": "79% on Se and 16% on Cu"}, {"frequency_cm-1": 101, "part_pm_per_V": -0.68, "kinetic_energy": "50% on Cu, 33% on Se and 15% on Ge"}]}, "r_pm_per_V": {"r33": -2.88, "r51": 1.26, "r13": 0.64, "r42": -0.63, "r23": -0.61}, "electrons_parts_pm_per_V": {"r33": -3.01, "r51": 0.85, "r13": 0.89, "r42": -1.26, "r23": -1.56}, "ions_parts_pm_per_V": {"r33": 0.14, "r51": 0.4, "r13": -0.25, "r42": 0.63, "r23": 0.95}, "refractive_indices_for_light_polarised": {"along a": 2.923, "along b": 2.685, "along c": 2.988}}, "structure": {"cell": {"a": 10.763, "b": 10.816, "c": 6.57}, "sites": [["Sr", "4a", 0, 0, 0], ["Cu", "8c", 0.1301, 0.2189, 0.4054], ["Ge", "4b", 0.25, 0.3536, 0.903], ["Se", "4b", 0.25, 0.0522, 0.2451], ["Se", "4b", 0.25, 0.3934, 0.2587], ["Se", "8c", 0.0765, 0.2471, 0.7589]], "relaxed_in": "r²SCAN", "starting_structure": "a calculated one from the Materials Project"}, "ground_state": {"method": "r²SCAN", "program": "dft", "energy_above_hull_meV_per_atom": 12, "magnetic_order": "none"}, "notes_on_the_results": {"notes": ["The electrons' response keeps r²SCAN's own gap, which is about 1.0 eV on its k-mesh, though a mesh can miss the band edges. The cell is clamped, as above its acoustic resonances, so the part that a piezoelectric strain adds is left out.", "The product n³r is largest for about the same light and field as r.", "The ratio of n³r to the clamped permittivity along the field is largest for about the same light and field as r."]}, "run_times": {"this_property": ["r²SCAN DFPT Raman tensors and χ⁽²⁾ with their ground state (16 atoms, 48 k-points, 320-point k-mesh for the density and further k-points of its own for the field's response): 21 min on 16 vCPUs (AMD EPYC).", "r²SCAN DFPT Γ-point phonons, permittivity and Born charges with their ground state (16 atoms, 75 k-points, 320-point k-mesh for the density and further k-points of its own for the field's response): 8.2 min on 16 vCPUs (AMD EPYC).", "Together these used 7.8 vCPU-hours."]}}